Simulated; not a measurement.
{"formula": "V6GaSn", "space_group": "Amm2", "property": "relaxed structure and formation energy", "method": {"name": "r²SCAN", "program": "dft", "known_error": "On magnetic metals in our tests, it missed measured formation enthalpies by 0.08 eV per atom and volumes by 2% on average. Its competing phases and elements may have used any of our builds. Put on one zero, their energies agreed within 0.13 meV per atom in nine of ten, but about one magnetic run in fifty ended in another state."}, "notes": ["A learned potential took the relaxation's first steps, and DFT finished it. No distortion of lower symmetry was looked for, except any that an order of spins or orbitals brings, so the crystal may be unstable against one.", "The values with spin–orbit coupling rest on a further run, with no atom moved and the spins started along c. All the others leave it out.", "The hull is built from a list of measured and predicted phases of these elements, in the same method. Most of those were relaxed by a learned potential and then loosely by DFT, which in a few left the potential's cell as it was.", "In our tests the cohesive energies of 22 transition metals missed by 0.4 eV per atom on average, and a compound carries its elements' errors in proportion.", "The states at the Fermi level are averaged over about 0.1 eV.", "A label such as V1 counts that element's sites, in the structure's order.", "The formation energy is relative to bcc V, α-Ga and grey Sn.", "r²SCAN puts grey tin, the reference for Sn, about 0.1 eV per atom too far below white tin, the metal (against the real difference in Mehl et al., arXiv:2010.07168). So a metal's formation energy can be about 0.1 eV too high for each Sn atom, as our fit to measured intermetallics also finds, with a wide scatter. That changes its energy above the hull only where elemental Sn is a competing phase.", "r²SCAN can give a metal moments that are too large, or that the real one lacks, and can choose the wrong order.", "r²SCAN's large moments on V made several metals' volumes over 5% too large in our tests."], "values": {"formation_energy_eV_per_atom": -0.182, "energy_above_hull_meV_per_atom": 30, "cohesive_energy_eV_per_atom": 4.45, "band_gap_eV": 0.0, "states_at_fermi_level_per_eV_per_atom": 0.72, "unenhanced_sommerfeld_coefficient_mJ_per_K2_per_mol_of_atoms": 1.69, "density_g_per_cm3": 6.97, "volume_Å3_per_atom": 14.71, "magnetic_order": "antiferromagnetic", "kind_of_order_is_decided_in_this_method": true, "net_moment_μB_per_formula_unit": 0.0, "formation_energy_with_spin_orbit_eV_per_atom": -0.183, "band_gap_with_spin_orbit_eV": 0.0, "states_at_fermi_level_with_spin_orbit_per_eV_per_atom": 0.72, "dimensions_of_bonding": 3, "is_polar": true, "nearest_neighbours_Å": {"V–V": 2.52, "V–Ga": 2.63, "V–Sn": 2.68}, "neighbours": {"V1": "10 V at 2.52 to 3.23 Å, 2 Sn at 2.97 Å and 2 Ga at 2.97 Å", "V2": "10 V (6 at 2.60, 2 at 2.81 and 2 at 3.23 Å), 2 Ga at 2.96 Å and 2 Sn at 2.97 Å", "V3": "8 V at 2.52 to 3.19 Å, 2 Ga at 2.63 and 2.78 Å and 2 Sn at 2.74 Å", "V4": "8 V at 2.60 to 2.99 Å, 2 Sn at 2.68 and 2.73 Å and 2 Ga at 2.68 Å", "Ga": "12 V at 2.63 to 2.97 Å [distorted anticuboctahedron]", "Sn": "12 V at 2.68 to 2.97 Å [distorted anticuboctahedron]"}, "shortest_distances_of_other_pairs_Å": {"Ga–Sn": 3.46}, "lowest_mixture_of_other_formulas": [{"formula": "V3Ga", "space_group": "Fm-3m", "share_of_atoms": 0.5, "formation_energy_eV_per_atom": -0.278, "structure_is_from": "our own calculations"}, {"formula": "V3Sn", "space_group": "Pm-3n", "share_of_atoms": 0.5, "formation_energy_eV_per_atom": -0.147, "structure_is_from": "the Materials Project"}], "energy_above_that_mixture_meV_per_atom": 30}, "structure": {"cell": {"a": 4.384, "b": 5.94, "c": 9.039}, "sites": [["V", "2a", 0, 0, 0], ["V", "2b", 0.5, 0, 0.262], ["V", "4d", 0, 0.2316, 0.2335], ["V", "4e", 0.5, 0.2515, 0.5253], ["Ga", "2a", 0, 0, 0.4819], ["Sn", "2b", 0.5, 0, 0.7784]], "relaxed_in": "r²SCAN", "before_relaxation": {"source": "a calculated one from the Alexandria database", "space_group": "Amm2", "cell": {"a": 4.36, "b": 5.912, "c": 9.04}, "sites": [["V", "2a", 0, 0, 0], ["V", "2b", 0.5, 0, 0.2604], ["V", "4d", 0, 0.2305, 0.2314], ["V", "4e", 0.5, 0.2472, 0.5278], ["Ga", "2a", 0, 0, 0.4788], ["Sn", "2b", 0.5, 0, 0.7843]]}}, "notes_on_the_results": {"notes": ["Another structure of this formula, one from the Materials Project in space group Pm-3, lies 6 meV per atom above the crystal."]}, "run_times": {"relaxation_and_ground_state": ["The learned potential PET-OMat, first guess at the structure, which DFT may not use (8 atoms): 10 s on 4 vCPUs (Intel Xeon).", "r²SCAN single point, 3 runs (8 atoms, spin-polarised): from 38 s (96 k-points) to 7.0 min (420 k-points, light settings) on 4 vCPUs (Intel Xeon), summing to 14 min.", "r²SCAN relaxation, 2 runs (spin-polarised, 7 steps): 21 s (8 atoms, 360 k-points) and 61 s (16 atoms, 180 k-points) on 16 vCPUs (AMD EPYC).", "r²SCAN single point, 9 runs (8 atoms, light settings): from 20 s (420 k-points) to 45 s (420 k-points, spin-polarised) on 4 vCPUs (Intel Xeon), summing to 5.0 min.", "r²SCAN single point, 31 runs (spin-polarised): from 12 s (16 atoms, 210 k-points, light settings) to 62 s (8 atoms, 420 k-points, light settings) on 16 vCPUs, summing to 13 min.", "r²SCAN single point with band energies (16 atoms, 360 k-points, bands at 192 k-points, spin-polarised): 86 s on 16 vCPUs (AMD EPYC).", "r²SCAN single point with density of states (16 atoms, 108 k-points, 864-point k-mesh for the density of states, spin-polarised): 33 s on 16 vCPUs (AMD EPYC).", "r²SCAN+SOC single point with density of states (16 atoms, 108 k-points, 864-point k-mesh for the density of states): 95 s on 16 vCPUs (AMD EPYC).", "Together these used 6.1 vCPU-hours."]}}